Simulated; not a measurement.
{"formula": "Zr6PdBi2", "space_group": "P-62m", "property": "Bader charges", "method": {"name": "r²SCAN, with Bader's analysis of the density", "program": "our DFT code", "known_error": "In our tests on over 100 crystals, our DFT code's and VASP's mean charges of an element differed by 0.01 e in the median, and by about 0.3 e at most, in perchlorates, where our DFT code's match a calculation with all the electrons."}, "notes": ["Sites are numbered by element in the order of the structure's list, and are given only where an element's atoms differ by 0.05 e or more.", "A Bader charge is not an oxidation state: in a salt it's usually smaller, and in an alloy it also counts how the atoms share the space.", "Our own script averages the atoms' charges, and gives any maximum of the density on a bond between two like atoms of a non-metal or metalloid to those atoms.", "Electrons between the atoms, as in an electride, count as an atom's unless the density has a maximum there.", "The values leave out spin–orbit coupling."], "structure": {"cell": {"a": 7.961, "c": 3.73}, "sites": [["Zr", "3f", 0.4007, 0, 0], ["Zr", "3g", 0.7534, 0, 0.5], ["Pd", "1a", 0, 0, 0], ["Bi", "2d", "1/3", "2/3", 0.5]], "relaxed_in": "r²SCAN", "starting_structure": "a calculated one, made by putting other elements into a structure from the Materials Project or the Crystallography Open Database and relaxing it with the learned potential PET-OMat"}, "values": {"mean_charges_e": {"Zr": 0.96, "Pd": -2.35, "Bi": -1.7}, "charges_of_unlike_sites_e": {"Zr1": 0.88, "Zr2": 1.04}, "mean_basin_volumes_Å3": {"Zr": 18.9, "Pd": 26.5, "Bi": 32.3}}, "ground_state": {"method": "r²SCAN", "program": "our DFT code", "energy_above_hull_meV_per_atom": 0, "magnetic_order": "none"}, "run_times": {"this_property": ["Our DFT code, r²SCAN single point with Bader charges (9 atoms, 637 k-points): 42 s on 4 vCPUs (AMD EPYC)."]}}